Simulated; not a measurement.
{"formula": "KY(CO3)2", "space_group": "C2/c", "property": "elastic stiffness", "method": {"name": "r²SCAN, from the stresses under strains of about 1% with the atoms relaxed, at 0 K", "program": "dft", "known_error": "In our tests of r²SCAN on semiconductors and insulators without moments, the bulk modulus was typically 6% from the measured one (167 crystals), and the shear modulus 4%, mostly too high (57)."}, "notes": ["The constants are the independent ones, in Voigt's notation, with x along a and y in the plane of a and b.", "The first three moduli are a polycrystal's, as Hill's means of Reuss's and Voigt's bounds, and they give the sound speeds and the Debye temperature. The hydrostatic bulk modulus is a single crystal's, in the limit of zero pressure. The minimum conductivity is Cahill's estimate of what vibrations alone would carry in the same solid fully disordered, at high temperature, and isn't the crystal's.", "An elastically stable crystal can still have unstable vibrations.", "The remaining notes are on the crystal's structure and ground state.", "The gap in r²SCAN is typically 20 to 30% too narrow, by our tests."], "caution": "Some of these results are doubtful; see the notes after them.", "structure": {"cell": {"a": 8.388, "b": 9.565, "c": 6.908, "beta": 110.18}, "sites": [["K", "4e", 0, 0.1234, 0.25], ["Y", "4e", 0, 0.5945, 0.25], ["C", "8f", 0.2311, 0.3756, 0.2549], ["O", "8f", 0.0848, 0.3826, 0.105], ["O", "8f", 0.1739, 0.2302, 0.7233], ["O", "8f", 0.2317, 0.0212, 0.619]], "relaxed_in": "r²SCAN", "starting_structure": "a calculated one from the Materials Project"}, "values": {"bulk_modulus_GPa": 61.6, "shear_modulus_GPa": 26.7, "young_modulus_GPa": 69.9, "poisson_ratio": 0.31, "elastically_stable": true, "elastic_constants_GPa": {"C11": 97.6, "C12": 91.8, "C13": 31.7, "C22": 141, "C23": 14.1, "C33": 81.8, "C44": 14.6, "C55": 27.1, "C66": 68.7, "C15": 6.2, "C25": -7.4, "C35": 4.9, "C46": 4.8}, "density_g_per_cm3": 3.17, "hydrostatic_bulk_modulus_GPa": 57.0, "bulk_modulus_bounds_GPa": [57.0, 66.2], "shear_modulus_bounds_GPa": [19.1, 34.3], "universal_anisotropy_index": 4.1, "bulk_over_shear_modulus": 2.31, "young_moduli_along_x_y_z_GPa": [28.1, 45.0, 66.9], "linear_compressibilities_along_x_y_z_per_TPa": [3.56, 3.66, 10.3], "longitudinal_sound_speed_km_per_s": 5.54, "transverse_sound_speed_km_per_s": 2.9, "mean_sound_speed_km_per_s": 3.25, "debye_temperature_K": 411, "minimum_lattice_thermal_conductivity_W_per_m_K": 1.1}, "ground_state": {"method": "r²SCAN", "program": "dft", "energy_above_hull_meV_per_atom": 0, "magnetic_order": "none"}, "notes_on_the_results": {"notes": ["The crystal is so anisotropic that its polycrystal's shear modulus, and what follows from that, is only a rough guide."]}, "run_times": {"this_property": ["r²SCAN relaxation in a fixed cell for the elastic constants, 7 runs (20 atoms, 84 k-points): from 11 s to 31 s (both of those: 5 steps) on 16 vCPUs (AMD EPYC), summing to 1.9 min.", "r²SCAN relaxation in a fixed cell for the elastic constants, 2 runs (20 atoms, 84 k-points): 54 s (7 steps) and 4.0 min (6 steps) on 4 vCPUs.", "Together these used 51 vCPU-minutes."]}}